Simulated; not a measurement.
{"formula": "YCuPH", "space_group": "P4/nmm", "property": "optical response and colour of a metal", "method": {"name": "r²SCAN", "program": "dft", "known_error": "In our tests on 21 metals, its reflectance near 633 nm missed the measured one by 4 percentage points in the median, but by 19 to 28 in copper, TiN and AuAl₂, and in an earlier test by 38 in VN."}, "notes": ["The spectrum is that of independent particles, without local fields or spin–orbit coupling. The free electrons' damping isn't calculated, but taken as 0.1 eV. The transitions between bands are smeared by 0.1 eV, and their lifetimes, which would smooth peaks and dips, are left out.", "A reflectance is a flat surface's at normal incidence, and the colour is that of its mirror reflection in daylight. They and ε are means over polarisations. The film is free-standing and has that mean ε, and the sunlight is AM1.5G. The sphere is far smaller than the wavelength, and a value for a range is a mean over photon energy.", "r²SCAN puts the filled d bands of Cu too high, so any transitions from them begin too low, in a true metal by some tenths of an eV."], "caution": "Some of these results are doubtful; see the notes after them.", "values": {"unscreened_plasma_energy_of_free_electrons_eV": null, "polarisation_of_plasmon_and_onset": "none, as they are those of the mean ε", "lowest_plasmon_eV": null, "interband_onset_eV": null, "reflectance_percent": {"450 nm": 43, "550 nm": 44, "633 nm": 46, "650 nm": 47}, "permittivity_at_633_nm": {"ε1": 9.0, "ε2": 17}, "interband_ε2": {"0.5 eV": 6.9, "0.75 eV": 3.8, "1 eV": 2.9, "1.25 eV": 14, "1.5 eV": 17, "2 eV": 16, "3 eV": 11, "5 eV": 7.5}, "colour_CIELAB": {"L*": 72, "a*": -1, "b*": 2, "C*": 2}, "sunlight_absorbed_by_an_opaque_piece_percent": 56, "daylight_through_a_10_nm_film_percent": 29, "width_of_hyperbolic_range_eV": 0.0, "absorption_of_a_small_sphere_in_water_um2_per_um3": {"400 to 700 nm": 13, "700 to 1350 nm": 2.5}, "mean_interband_ε2_from_800_to_2500_nm": 8.6}, "structure": {"origin_choice": 2, "cell": {"a": 3.752, "c": 7.852}, "sites": [["Y", "2c", 0.25, 0.25, 0.3271], ["Cu", "2a", 0.75, 0.25, 0], ["P", "2c", 0.25, 0.25, 0.8111], ["H", "2b", 0.75, 0.25, 0.5]], "relaxed_in": "r²SCAN", "starting_structure": "a calculated one from the Alexandria database"}, "ground_state": {"method": "r²SCAN", "program": "dft", "energy_above_hull_meV_per_atom": 0, "magnetic_order": "none"}, "notes_on_the_results": {"notes": ["In this method it is a semimetal, whose few free carriers depend on how the Fermi level is smeared. Their plasma energy comes out about 0.5 eV (0.6 across c and 0.3 along c), which is too rough to count as a value, and the plasmon gets none either.", "Up to 8 eV, the mean ε₂ of the transitions between bands has local peaks of 18 at 1.4 eV, 12 at 3.8 eV and 7.6 at 7.6 eV. It is already over 1 at 0.3 eV, the lowest energy that is looked at, so no onset is given.", "At 633 nm, depending on the polarisation, it reflects 43% across c and 53% along c, a contrast of 10 points.", "The absorption of a small sphere of it in water has no strong, clear peak between 0.5 and 5 eV, but rises to 51 μm² per μm³ by 5 eV. The sphere's plasmon needs ε₁ near −3.5 and a small ε₂.", "From 4.29 eV to 4.88 eV, ε₁ is negative for one polarisation and positive for another, and that is the widest of several such stretches. But to count as hyperbolic it has to be larger in size than ε₂ in both, and no such range is 0.05 eV wide. Within that stretch it comes nearest at 4.52 eV, where ε is −2.2 + 9.9i across c and 2.9 + 6.0i along c.", "The remaining notes are on the crystal's structure and ground state.", "The ground state's bands, in r²SCAN, touch or overlap only slightly, and that functional can close a real gap."]}, "run_times": {"this_property": ["r²SCAN single point with independent-particle optics (8 atoms, 512 k-points, 82 bands, k·p interpolation between the k-points): 43 s on 4 vCPUs (Intel Xeon)."]}}